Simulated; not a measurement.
{"formula": "LiMg4Fe2H13", "space_group": "P6_3/mmc", "property": "spin–orbit splittings at the band edges", "method": {"name": "r²SCAN with spin–orbit coupling", "program": "dft", "known_error": "In our tests on 11 semiconductors with no atom heavier than tellurium, r²SCAN's split-off energies were typically 5% under the measured ones (in Carrier and Wei, arXiv:cond-mat/0403409), while its gaps are usually too narrow, and its spin splittings have had only one test against measurement (Sakano et al., arXiv:1205.3005)."}, "notes": ["The bands, and so the gap, were made self-consistent with spin–orbit coupling, with no atom moved.", "The crystal has an inversion, which with time reversal keeps every level twofold, so no band's spins are split.", "The remaining notes are on the crystal's structure and ground state.", "The gap in r²SCAN is typically 20 to 30% too narrow, by our tests."], "values": {"r²SCAN_gap_without_the_coupling_eV": 2.51, "r²SCAN_gap_with_the_coupling_eV": 2.5, "valence_top_at": "M", "conduction_bottom_at": "M", "valence_spin_splitting_meV": 0, "valence_spin_splitting_coefficient_α_eV_Å": 0, "conduction_spin_splitting_meV": 0, "conduction_spin_splitting_coefficient_α_eV_Å": 0}, "structure": {"cell": {"a": 4.495, "c": 17.823}, "sites": [["Li", "2c", "1/3", "2/3", 0.25], ["Mg", "4e", 0, 0, 0.1471], ["Mg", "4f", "1/3", "2/3", 0.5525], ["Fe", "4f", "1/3", "2/3", 0.1032], ["H", "2b", 0, 0, 0.25], ["H", "12k", 0.1716, 0.3432, 0.0527], ["H", "12k", 0.4933, 0.9866, 0.1556]], "relaxed_in": "r²SCAN", "starting_structure": "a guess, made by putting other elements into another crystal's structure, and relaxing or resizing it with learned potentials"}, "ground_state": {"method": "r²SCAN", "program": "dft", "energy_above_hull_meV_per_atom": 4, "magnetic_order": "none"}, "notes_on_the_results": {"notes": ["Without the coupling, neither edge is a threefold level that lies clear of the other bands, so no split-off energy is given."]}, "run_times": {"this_property": ["r²SCAN+SOC single point with band energies (40 atoms, 50 k-points, with a search for the band edges over many further k-points): 12 s on 16 vCPUs (AMD EPYC)."]}}